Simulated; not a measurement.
{"formula": "C15H10Br2O", "space_group": "P-1", "property": "band gap", "method": {"name": "HSE06, without phonons or spin–orbit coupling, but for the values that name the coupling", "program": "dft", "known_error": "In our tests on crystals of molecules or rare-gas atoms, HSE06's gap was 2 to 4.6 eV narrower than our G₀W₀'s and 3.8 narrower than one measured band gap, though 0.3 above one edge of absorption."}, "notes": ["HSE06's band edges were sought on its k-mesh, at points where the ground state's bands lie at or near their edges, and where its own levels pointed to a narrower gap. So a place that symmetry doesn't fix is usually taken from those bands, and is only rough.", "Coordinates of k are in the reciprocal axes of the conventional cell."], "structure": {"cell": {"a": 5.705, "b": 11.127, "c": 11.67, "alpha": 114.62, "beta": 99.97, "gamma": 99.11}, "sites": [["C", "2i", 0.0118, 0.4705, 0.3041], ["C", "2i", 0.0172, 0.1654, 0.3487], ["C", "2i", 0.0327, 0.4195, 0.6505], ["C", "2i", 0.0839, 0.2848, 0.5965], ["C", "2i", 0.1031, 0.1399, 0.2381], ["C", "2i", 0.1668, 0.2595, 0.4721], ["C", "2i", 0.2899, 0.2752, 0.6935], ["C", "2i", 0.3152, 0.7507, 0.151], ["C", "2i", 0.3392, 0.2103, 0.2535], ["C", "2i", 0.3333, 0.147, 0.663], ["C", "2i", 0.3577, 0.6226, 0.1178], ["C", "2i", 0.4005, 0.3311, 0.4841], ["C", "2i", 0.4436, 0.3896, 0.8036], ["C", "2i", 0.4697, 0.8671, 0.2593], ["C", "2i", 0.4892, 0.3073, 0.3755], ["H", "2i", -0.0129, 0.066, 0.1422], ["H", "2i", 0.0497, 0.3726, 0.2639], ["H", "2i", 0.1661, 0.889, 0.6621], ["H", "2i", 0.2019, 0.7993, 0.3658], ["H", "2i", 0.2158, 0.0571, 0.577], ["H", "2i", 0.2366, 0.5328, 0.0333], ["H", "2i", 0.3277, 0.6374, 0.6138], ["H", "2i", 0.4121, 0.49, 0.8278], ["H", "2i", 0.4328, 0.9664, 0.2842], ["H", "2i", 0.5191, 0.4046, 0.5796], ["O", "2i", 0.1352, 0.8198, 0.4407], ["Br", "2i", 0.033, 0.7678, 0.0513], ["Br", "2i", 0.4657, 0.172, 0.1051]], "relaxed_in": "r²SCAN+rVV10", "starting_structure": "a measured one from the Crystallography Open Database"}, "values": {"band_gap_eV": 4.76, "gap_type": "indirect, but nearly direct", "valence_top_at": "zone-boundary point k = (0, 0, 0.5)", "conduction_bottom_at": "near k = (0.47, −0.28, 0.12)", "least_direct_gap_eV": 4.79, "least_direct_gap_at": "zone-boundary point k = (0, 0, 0.5)", "band_gap_with_spin_orbit_eV": 4.75}, "ground_state": {"method": "r²SCAN+rVV10", "program": "dft", "energy_above_hull_meV_per_atom": 289, "band_gap_eV": 3.99, "magnetic_order": "none"}, "notes_on_the_results": {"notes": ["The gap with spin–orbit coupling is HSE06's, less the 0.01 eV that the coupling takes from the gap in r²SCAN on this structure.", "The remaining notes are on the crystal's structure and ground state.", "Its volume ends 5% smaller than in the measured structure from which it began. The calculation leaves out thermal and zero-point expansion."]}, "run_times": {"this_property": ["HSE06 single point with band energies (56 atoms, 12 k-points, bands at 7 k-points): 26 s on 32 vCPUs (Intel Xeon).", "r²SCAN single point, 2 runs (56 atoms): 7 s (16 k-points) and 26 s (72 k-points) on 16 vCPUs.", "r²SCAN single point with band energies, 3 runs (56 atoms, 16 k-points): from 14 s (bands at 82 k-points) to 18 s (bands at 66 k-points) on 16 vCPUs (AMD EPYC), summing to 46 s.", "r²SCAN+SOC single point with band energies (56 atoms, 16 k-points, with a search for the band edges over many further k-points): 18 s on 16 vCPUs (AMD EPYC).", "Together these used 40 vCPU-minutes.", "Of these, the runs added for a study of the band edges with spin–orbit coupling (methods run: r²SCAN, r²SCAN+SOC) used 26 vCPU-minutes.", "A calculation may also rest on runs that weren't added for it."]}}